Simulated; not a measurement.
{"formula": "HfTi2AgN", "space_group": "P4/mmm", "property": "magnetic ground state among collinear orders", "method": {"name": "r²SCAN", "program": "dft", "known_error": "On metals with no moment on V to Ni or in an f shell in our tests, it told rightly whether a magnet has a net moment or is an antiferromagnet in 4 of 7, gave moments to 7 of 18 that have no magnetic order, and made weak magnets' moments several times too large. Its competing phases and elements may have used any of our builds. Put on one zero, their energies agreed within 0.13 meV per atom in nine of ten, but about one magnetic run in fifty ended in another state."}, "notes": ["The moments are spins alone, and a site's is that within a sphere whose radius is about 0.4 of its atom's shortest bond.", "The values with spin–orbit coupling rest on a further run, with no atom moved and the spins started along c. All the others leave it out."], "caution": "Some of these results are doubtful; see the notes after them.", "structure": {"cell": {"a": 4.138, "c": 4.422}, "sites": [["Hf", "1a", 0, 0, 0], ["Ti", "2e", 0, 0.5, 0.5], ["Ag", "1c", 0.5, 0.5, 0], ["N", "1b", 0, 0, 0.5]], "relaxed_in": "r²SCAN", "starting_structure": "a calculated one from the Alexandria database"}, "values": {"magnetic_order": "antiferromagnetic", "kind_of_order_is_decided_in_this_method": true, "net_moment_μB_per_formula_unit": 0.0, "site_moments_μB": {"Ti": [0.33, -0.33]}, "with_spin_orbit": {"sizes_of_spin_moments_μB": {"Ti": 0.33}}, "without_it_on_the_same_k_points": {"sizes_of_spin_moments_μB": {"Ti": 0.33}}, "list_of_orders": [{"order": "the ground state's order (spins opposed in none of the Ti–Ti pairs at 2.93 Å, none of the bridged Ti–Ti pairs at 4.14 Å and all of the Ti–Ti pairs at 4.42 Å)", "energy_meV_per_magnetic_atom": -11.7}, {"order": "parallel spins", "energy_meV_per_magnetic_atom": 0}, {"order": "spins opposed in half of the Ti–Ti pairs at 2.93 Å, all of the bridged Ti–Ti pairs at 4.14 Å and all of the Ti–Ti pairs at 4.42 Å", "energy_meV_per_magnetic_atom": 4.2}]}, "ground_state": {"method": "r²SCAN", "program": "dft", "energy_above_hull_meV_per_atom": 77}, "notes_on_the_results": {"notes": ["By their coarse meshes of k-points, the list's energies can be several meV off.", "Spins are parallel out to 4.14 Å, and opposed in all of the Ti–Ti pairs at 4.42 Å and in all at 5.30 Å. The spins form alternating (001) layers, 4.4 Å apart. The pairs that N bridges at over 140° are Ti–N–Ti at 4.14 Å (180°), all parallel. DFT often gives a metal weak moments that the real one lacks, so this one's may not be real.", "This is the lowest state found from seven collinear starts. The list's distances and energies, per Ti, are from rougher runs with fewer k-points, on the structure relaxed from parallel spins. With the two compared states relaxed and with the full k-points, this state lies 11.5 meV per Ti below parallel spins. The list leaves out further states, from +6.7 up."]}}